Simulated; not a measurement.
{"material": "amorphous Bi₅₃Ga₂₁Ta₁₈Pb₈ oxide", "family": "optical oxide films and glasses", "design": {"base": "Bi", "second": "Ta", "second_percent": 18, "third": "Ga", "third_percent": 21, "fourth": "Pb", "fourth_percent": 8}, "nominal_atomic_percent": {"Bi": 20.08, "Ga": 7.95, "O": 62.12, "Pb": 3.03, "Ta": 6.82}, "method": "The learned potential PET-MAD-S 1.6 cooled 6 melts of about 100 atoms (starting temperature 3900 to 4300 K) at 86 to 94 K/ps, with its pressure corrected to DFT's, to 45% of their starting temperature, and then to 300 K in a few ps. r²SCAN+rVV10 then relaxed each glass's atoms and volume at 0 K. Springs kept the hot anions from pairing. So fast a quench leaves more disorder than a real glass has, and the composition may really crystallise or unmix. VASP then calculated the cells in r²SCAN+rVV10 at one k-point, without spin. A cell counts as relaxed if no force is over 0.15 eV/Å. A learned potential proposes how the ions follow a strain or a field, and directions in which it slides are pinned. That can leave one cell's modulus a fifth too high. The moduli are Voigt's averages, an upper bound. Neighbours are counted within 1.32 times the cation's usual distance to its three nearest anions, and their means are over the cations. The mean bond length averages each kind of bond's median. The formation energy is from the elements' crystals and molecules, whose runs had their own cutoff and k-meshes, with no correction. The electrons' responses are plain r²SCAN's. ε∞ and the Born charges are from our DFT code, by perturbation theory on a 3×3×3 mesh, and the ions' part of κ from its r²SCAN+rVV10 forces at one k-point. For the charges and the ions' part, our DFT code first relaxed each cell's atoms and volume again, in r²SCAN+rVV10. ε∞, the other values and any relaxed structure shown are of the cells as VASP had relaxed them. The spectrum is VASP's, of independent electrons on a 2×2×2 mesh, with the empty bands raised by HSE06's shift. Tauc's line is fitted where α is 30,000 to 200,000 per cm, and no gap is given where it ends well below the cells' lowest transitions. The index is at 633 nm, from our DFT code's ε∞, with that spectrum's dispersion.", "check_against_measurements": {"summary": "Against measurements on dense films and bulk glasses of oxides and oxynitrides, this method's mean error, and its root-mean-square error in a change, were: density 1% low and 5% (45 cases); Young's modulus 18% low and 21% (29 cases); index 1% high and 3% (34 cases); dielectric constant κ 3% low and 37% (76 cases); Tauc gap 13% low and 23% (31 cases, and 1 with no value). Over amorphous materials of all sorts, they were 1% high and 2% for 50 bond lengths, and 1% high and 13% for 53 coordination numbers. No formation energy or thermal conductivity was compared. Those cases had ε∞, the Born charges and the forces from VASP, so the index and κ with our DFT code's haven't been compared with measurements.", "properties": {"density": {"bar": "met", "least_change_taken_as_resolved": "12%"}, "Young's modulus": {"bar": "missed, with an error in a change of 21% (23% among films), against a bar of 11% and 64% for predicting no change", "least_change_taken_as_resolved": "26%"}, "refractive index": {"bar": "missed, with an error in a change of 4.1% among films, against a bar of 3.5% and 19% for predicting no change", "least_change_taken_as_resolved": "7%"}, "dielectric constant κ": {"bar": "missed, with an error in a change of 37% (45% among films), against a bar of 15% and 90% for predicting no change", "least_change_taken_as_resolved": "57%"}, "Tauc gap": {"bar": "missed, with an error in a change of 23%, against a bar of 9% and 39% for predicting no change", "least_change_taken_as_resolved": "26%"}, "mean bond length": {"bar": "missed, with an error in a change of 2.7% among films, against a bar of 2% and 22% for predicting no change", "least_change_taken_as_resolved": "4%"}, "mean coordination number": {"bar": "missed, with an error in a change of 13% (15% among films), against a bar of 10% and 69% for predicting no change", "least_change_taken_as_resolved": "17%"}}}, "density_g_per_cm3": {"mean": 7.887, "standard_error": 0.122, "cells": 6}, "youngs_modulus_gpa": {"mean": 53.972, "standard_error": 3.333, "cells": 6}, "refractive_index": {"mean": 2.242, "standard_error": 0.028, "cells": 4}, "static_dielectric_constant": {"mean": 25.24, "standard_error": 2.259, "cells": 4}, "tauc_gap_ev": {"mean": 3.678, "standard_error": 0.056, "cells": 4}, "mean_coordination": {"mean": 5.171, "standard_error": 0.069, "cells": 6}, "mean_bond_length_angstrom": {"mean": 2.175, "standard_error": 0.01, "cells": 6}, "formation_energy_ev_per_atom": {"mean": -1.861, "standard_error": 0.012, "cells": 6}, "reuss_lower_bound_on_youngs_modulus_gpa": 46.784, "neighbours": {"Bi": {"O": {"number": 5.281, "median_distance_angstrom": 2.294}}, "Ga": {"O": {"number": 4.292, "median_distance_angstrom": 1.866}}, "O": {"Bi": {"number": 1.709, "median_distance_angstrom": 2.294}, "Ga": {"number": 0.551, "median_distance_angstrom": 1.866}, "Pb": {"number": 0.278, "median_distance_angstrom": 2.529}, "Ta": {"number": 0.615, "median_distance_angstrom": 1.959}}, "Pb": {"O": {"number": 5.778, "median_distance_angstrom": 2.529}}, "Ta": {"O": {"number": 5.61, "median_distance_angstrom": 1.959}}}, "spectrum": {"note": "Near and below the gap it includes the defect states that so fast a quench leaves.", "photon_energy_ev": [2.7, 3.2, 3.7, 4.2, 4.7, 5.2, 5.7, 6.2, 6.7], "epsilon_2": [0.0, 0.0, 0.04, 0.81, 2.625, 4.155, 5.705, 6.374, 6.345]}, "notes_on_the_results": {"remarks": ["HSE06's highest filled and lowest empty levels at Γ, which may be a defect's, lie 4.04, 3.70, 3.64, 3.60 eV apart in the cells. It puts the six levels on each side of the gap 0.75 eV further apart, on average, than r²SCAN does.", "Tauc's line is fitted to the cells' mean r²SCAN spectrum of independent electrons, raised by that much, where α is 30,000 to 200,000 cm⁻¹. α first reaches 10,000 cm⁻¹ at 3.90 eV and 100,000 cm⁻¹ at 4.40 eV.", "The cells' own indices are 2.272, 2.226, 2.171, 2.297, and those cells' mean density is 7.843 g/cm³."]}, "run_times": ["r²SCAN response to a field in our DFT code, 8 runs (98 to 103 atoms): 39 to 53 s each on one H100.", "r²SCAN+rVV10 relaxation in our DFT code, 4 runs (98 to 103 atoms): 119 to 600 s each on 8 vCPUs (AMD EPYC, Intel Xeon).", "r²SCAN+rVV10 force constants in our DFT code, along moves proposed by the learned potential PET-MAD-S 1.6, 4 runs (98 to 103 atoms): 177 to 461 s each on 8 vCPUs (AMD EPYC, Intel Xeon)."]}